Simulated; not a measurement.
{"formula": "Cs3HIF", "space_group": "P2_1/m", "property": "refractive index and optical absorption", "method": {"name": "r²SCAN+rVV10 by independent particles, moved to HSE06's gap, without excitons, local fields, phonons or spin–orbit coupling", "program": "dft", "known_error": "In our tests on 54 crystals with direct gaps over 1.2 eV, it missed the refractive index measured below the gap by 3% on average, while Abbe numbers were about a quarter too high, and absorption near the edge was often only half the measured."}, "notes": ["If p, d or f levels of I form a band edge, spin–orbit coupling mixes them, which can brighten a weak or forbidden transition, though not one that parity forbids, and can shrink the spread between polarisations.", "The onsets rest on HSE06's gap, which is too narrow in such halides, and leave out excitons, which lower a real edge and so take back part of that error. In our tests on five, that gap lay from 1.5 eV under the measured edge of absorption to 0.3 above it.", "Coordinates of k are in the reciprocal axes of the conventional cell.", "The remaining notes are on the crystal's structure and ground state.", "The gap in r²SCAN+rVV10 is typically 20 to 30% too narrow, by our tests."], "values": {"refractive_index_at_long_wavelengths": 1.68, "electronic_permittivity": 2.82, "refractive_index_at_589_nm": 1.72, "birefringence_at_long_wavelengths": 0.005, "birefringence_at_589_nm": 0.009, "abbe_number": 25, "onset_of_direct_absorption_at_1_per_μm_eV": 4.21, "onset_above_band_gap_eV": 0.1, "onset_of_direct_absorption_at_10_per_μm_eV": 4.48, "direct_absorption_at_589_nm_per_μm": 0, "efficiency_of_an_ideal_solar_cell_0.5_μm_thick_by_direct_absorption_percent": 0.0}, "structure": {"cell": {"a": 8.912, "b": 5.141, "c": 10.702, "beta": 113.12}, "sites": [["Cs", "2e", 0.0079, 0.25, 0.1869], ["Cs", "2e", 0.3978, 0.25, 0.1226], ["Cs", "2e", 0.6949, 0.25, 0.5466], ["H", "2e", 0.8221, 0.25, 0.8831], ["I", "2e", 0.2476, 0.25, 0.7169], ["F", "2e", 0.355, 0.25, 0.3628]], "relaxed_in": "r²SCAN+rVV10", "starting_structure": "a calculated one from the Alexandria database"}, "ground_state": {"method": "r²SCAN+rVV10", "program": "dft", "energy_above_hull_meV_per_atom": 38, "magnetic_order": "none"}, "notes_on_the_results": {"notes": ["Every transition is moved up by 0.62 eV, which makes the least direct gap 4.19 eV, as in HSE06. The band gap in HSE06 is 4.11 eV, and without phonons nothing is absorbed between the two.", "The transition across r²SCAN+rVV10's least direct gap, at a point near k = (0.23, 0, −0.2), is weak: its Kane energy 2|p|²/m is 0.21 eV, as a mean over polarisations. The first transition at that point whose mean Kane energy is 1 eV or more lies 1.70 eV higher.", "Some polarisation reaches 1 per μm at 4.19 eV, and at 4.40 eV all of them do, a spread of 0.21 eV. The first polarisation lies at 4° from a and the last along b, 90° apart.", "Up to 11 eV, the mean ε₂, smoothed by 0.1 eV, has peaks of 1.2 at 4.6 eV, 2.9 at 6.4 eV, 3.0 at 7.4 eV and 2.4 at 8.4 eV.", "The remaining notes are on the crystal's structure and ground state.", "Started from a learned potential's guess instead, DFT relaxes the crystal into another form, with space group P2_1/m and 36.59 Å³ per atom, which is 4 meV per atom lower."]}, "run_times": {"this_property": ["HSE06 single point with band energies (12 atoms, 12 k-points, bands at 11 k-points): 29 s on 16 vCPUs (Intel Xeon).", "r²SCAN+rVV10 single point with independent-particle optics (12 atoms, 48 k-points, 128 bands, k·p interpolation between the k-points): 2.4 min on 4 vCPUs (Intel Xeon).", "r²SCAN+rVV10 single point with independent-particle optics (12 atoms, 48 k-points, 1 k-point for the optics, 36 empty bands): 91 s on 4 vCPUs (Intel Xeon).", "Together these used 23 vCPU-minutes."]}}